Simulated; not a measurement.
{"formula": "C9H12Cl2CuN4", "space_group": "P-1", "property": "refractive index and optical absorption", "method": {"name": "r²SCAN+rVV10 by independent particles, moved to HSE06's gap, without excitons, local fields, phonons or spin–orbit coupling", "program": "dft", "known_error": "We have no test on magnets, and in our tests on 54 other crystals with direct gaps over 1.2 eV, it missed the refractive index measured below the gap by 3% on average."}, "notes": ["In a magnet one shift for all transitions is crude, and those within an ion's own shell, which colour many such crystals, are missing. Local fields, which are strong in a molecule or a molecular ion, would lower the index most along its bonds, and can halve the birefringence.", "The onsets share the error of HSE06's gap. In our tests on 44 magnetic insulators of 3d metals, HSE06 missed the measured gap, mostly an edge of absorption, by 0.7 eV on average, and was usually too wide.", "Coordinates of k are in the reciprocal axes of the conventional cell.", "The remaining notes are on the crystal's structure and ground state.", "r²SCAN binds monovalent Cu in halides too weakly against divalent Cu and the metal, by 0.3 to 0.5 eV for each Cu atom in our tests against measurement. So it makes the real CuCl, CuBr and CuI unstable, and halides with less Cu too stable.", "Without a U, the gap in r²SCAN+rVV10 of a compound with moments on an open d shell can be several times too narrow.", "r²SCAN+rVV10 can choose the wrong magnetic order, or give one to a crystal that really has none."], "caution": "The crystal's structure or ground state is in some doubt; see the notes after the results.", "structure": {"cell": {"a": 8.118, "b": 9.127, "c": 9.236, "alpha": 66.61, "beta": 64.41, "gamma": 78.57}, "sites": [["Cu", "2i", 0.1617, 0.3773, 0.1311], ["C", "2i", 0.0236, 0.951, 0.1985], ["C", "2i", 0.0592, 0.6789, 0.5187], ["C", "2i", 0.0918, 0.0709, 0.6197], ["C", "2i", 0.1997, 0.6244, 0.3949], ["C", "2i", 0.2431, 0.9845, 0.5463], ["C", "2i", 0.2687, 0.4868, 0.4909], ["C", "2i", 0.3054, 0.0633, 0.3676], ["C", "2i", 0.423, 0.3763, 0.4368], ["C", "2i", 0.4711, 0.0226, 0.2342], ["N", "2i", 0.0432, 0.584, 0.6765], ["N", "2i", 0.0672, 0.1944, 0.4867], ["N", "2i", 0.1689, 0.4656, 0.6578], ["N", "2i", 0.1962, 0.1912, 0.3314], ["H", "2i", -0.0143, 0.1499, 0.8333], ["H", "2i", -0.0211, 0.0604, 0.1177], ["H", "2i", 0.1673, 0.9623, 0.1678], ["H", "2i", 0.1992, 0.3914, 0.7614], ["H", "2i", 0.2467, 0.6729, 0.2572], ["H", "2i", 0.3011, 0.8776, 0.6155], ["H", "2i", 0.3742, 0.2606, 0.4665], ["H", "2i", 0.5117, 0.3546, 0.5052], ["H", "2i", 0.4484, 1.0706, 0.7049], ["H", "2i", 0.4378, 0.979, 0.1562], ["H", "2i", 0.5545, 0.1272, 0.1471], ["H", "2i", 0.4963, 0.5744, 0.7005], ["Cl", "2i", 0.1765, 0.6365, 0.9616], ["Cl", "2i", 0.3422, 0.2786, 0.9292]], "relaxed_in": "r²SCAN+rVV10", "starting_structure": "a measured one from the Crystallography Open Database"}, "values": {"refractive_index_at_long_wavelengths": 1.75, "electronic_permittivity": 3.06, "refractive_index_at_589_nm": 1.79, "refractive_index_at_589_nm_by_polarisation": {"at 33° from a": 1.57, "nearly perpendicular to the ab plane": 1.85, "at 45° from b": 1.92}, "birefringence_at_long_wavelengths": 0.316, "birefringence_at_589_nm": 0.349, "abbe_number": 25, "onset_of_direct_absorption_at_1_per_μm_eV": 3.3, "onset_above_band_gap_eV": 0.14, "onset_of_direct_absorption_at_10_per_μm_eV": 5.14, "direct_absorption_at_589_nm_per_μm": 0, "efficiency_of_an_ideal_solar_cell_0.5_μm_thick_by_direct_absorption_percent": 1.9}, "ground_state": {"method": "r²SCAN+rVV10", "program": "dft", "energy_above_hull_meV_per_atom": 232, "magnetic_order": "ferromagnetic", "kind_of_order_is_decided_in_this_method": false}, "notes_on_the_results": {"notes": ["Every transition is moved up by 1.51 eV, which makes the least direct gap 3.26 eV, as in HSE06. The band gap in HSE06 is 3.17 eV, and without a phonon or the flip of a spin nothing is absorbed between the two.", "The transition across r²SCAN+rVV10's least direct gap, at the zone-boundary point k = (0.5, 0, 0), is forbidden or nearly so: its Kane energy 2|p|²/m is under 0.01 eV. The first transition at that point whose mean Kane energy is 1 eV or more lies 2.39 eV higher.", "The polarisations' onsets lie close together: their spread, from where one reaches 1 per μm to where all do, is 0.05 eV.", "Up to 10 eV, the mean ε₂, smoothed by 0.1 eV, has peaks of 0.44 at 3.9 eV, 3.9 at 5.7 eV and 2.0 at 8.9 eV.", "Sunlight (AM1.5G) offers 1.2 mA/cm² above the band gap of 3.17 eV, of which a film 500 nm thick on a mirror, with no reflection at its front, absorbs 0.7 by direct transitions. With only the radiative loss of a perfect absorber with that gap, a film's efficiency would be 1.9%.", "The remaining notes are on the crystal's structure and ground state.", "Its volume ends 7% smaller than in the measured structure from which it began. The calculation leaves out thermal and zero-point expansion.", "The magnetic order is undecided, since the lowest states are too close to rank with confidence.", "The gap depends on the order: in r²SCAN+rVV10 and on the same k-points, another state, with opposed spins and no net moment, has a gap that is 0.05 eV wider."]}, "run_times": {"this_property": ["HSE06 single point with band energies (56 atoms, 18 k-points, bands at 7 k-points, spin-polarised): 2.2 min on 32 vCPUs (Intel Xeon).", "r²SCAN+rVV10 single point with independent-particle optics (56 atoms, 72 k-points, 239 bands, k·p interpolation between the k-points, spin-polarised): 4.3 min on 16 vCPUs (Intel Xeon).", "r²SCAN+rVV10 single point with independent-particle optics (56 atoms, 72 k-points, 1 k-point for the optics, 73 empty bands, spin-polarised): 2.9 min on 16 vCPUs (Intel Xeon).", "Together these used 3.1 vCPU-hours."]}}